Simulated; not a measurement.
{"formula": "LiMgSeI", "space_group": "R3m", "property": "effective masses", "method": {"name": "r²SCAN+rVV10 without spin–orbit coupling or phonons, as the bare bands' conductivity masses, averaged over each edge's carriers at 300 K", "program": "The DFT code and BoltzTraP2 26.3.1", "known_error": "In our tests against HSE06 with spin–orbit coupling, r²SCAN's mean masses were 8% off for the electrons of 12 semiconductors and 13% off for the holes of nine, which were mostly too light."}, "notes": ["A carrier's mass is the harmonic mean over directions.", "The distance to the next band is the least at one k-point, among the states within 0.1 eV of the edge.", "Spin–orbit coupling on its heavy atoms can change the masses markedly.", "Spin–orbit coupling splits a degenerate valence top, and can make the holes' density-of-states mass lighter.", "The remaining notes are on the crystal's structure and ground state.", "The gap in r²SCAN+rVV10 is typically 20 to 30% too narrow, by our tests.", "With spin–orbit coupling a gap in r²SCAN+rVV10 is usually too narrow, so it needn't be nearer the real one than the gap without."], "structure": {"cell": {"a": 4.271, "c": 21.583}, "sites": [["Li", "3a", 0, 0, 0], ["Mg", "3a", 0, 0, 0.4798], ["Se", "3a", 0, 0, 0.115], ["I", "3a", 0, 0, 0.6121]], "relaxed_in": "r²SCAN+rVV10", "starting_structure": "a calculated one from the Alexandria database"}, "values": {"electron_mass_mₑ": 0.26, "electron_masses_by_direction_mₑ": {"in the ab plane": 0.25, "along c": 0.29}, "electron_density_of_states_mass_mₑ": 0.26, "effective_density_of_conduction_states_at_300_K_per_cm3": 3.3e+18, "conduction_bottom_at": "Γ", "distance_to_the_next_conduction_band_eV": 2.2, "hole_mass_mₑ": 1.5, "hole_masses_by_direction_mₑ": {"in the ab plane": 1.2, "along c": 2.4}, "hole_density_of_states_mass_mₑ": 3.8, "effective_density_of_valence_states_at_300_K_per_cm3": 1.9e+20, "valence_top_at": "Γ", "distance_to_the_next_valence_band_eV": 0.0}, "ground_state": {"method": "r²SCAN+rVV10", "program": "dft", "energy_above_hull_meV_per_atom": 62, "magnetic_order": "none"}, "notes_on_the_results": {"notes": ["Two bands meet at the valence top, to within 5 meV."]}, "run_times": {"this_property": ["r²SCAN+rVV10 single point with band energies, 6 runs (4 atoms, 108 k-points): from 7 s (bands at 58 k-points) to 24 s (bands at 320 k-points) on 4 vCPUs (Intel Xeon), summing to 99 s.", "BoltzTraP2, band interpolation and Boltzmann transport (4 atoms, 6 bands, 725 irreducible k-points): 32 s on 4 vCPUs (AMD EPYC).", "Together these used 8.7 vCPU-minutes."]}}